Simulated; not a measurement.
{"formula": "Sc6PdZn3", "space_group": "P2_1/m", "property": "Bader charges", "method": {"name": "r²SCAN, with Bader's analysis of the density", "program": "our DFT code", "known_error": "In our tests on over 100 crystals, our DFT code's and VASP's mean charges of an element differed by 0.01 e in the median, and by about 0.3 e at most, in perchlorates, where our DFT code's match a calculation with all the electrons."}, "notes": ["Sites are numbered by element in the order of the structure's list, and are given only where an element's atoms differ by 0.05 e or more.", "A Bader charge is not an oxidation state: in a salt it's usually smaller, and in an alloy it also counts how the atoms share the space.", "Our own script averages the atoms' charges, and gives any maximum of the density on a bond between two like atoms of a non-metal or metalloid to those atoms.", "Electrons between the atoms, as in an electride, count as an atom's unless the density has a maximum there."], "caution": "The crystal's structure or ground state is in some doubt; see the notes after the results.", "structure": {"cell": {"a": 8.29, "b": 4.759, "c": 10.418, "beta": 108.45}, "sites": [["Sc", "2e", 0.0325, 0.25, 0.4107], ["Sc", "2e", 0.2542, 0.25, 0.0004], ["Sc", "2e", 0.3701, 0.25, 0.3405], ["Sc", "2e", 0.3897, 0.25, 0.6304], ["Sc", "2e", 0.661, 0.25, 0.1837], ["Sc", "2e", 0.8413, 0.25, 0.8304], ["Pd", "2e", 0.5478, 0.25, 0.903], ["Zn", "2e", 0.1012, 0.25, 0.7158], ["Zn", "2e", 0.7282, 0.25, 0.5268], ["Zn", "2e", 0.9776, 0.25, 0.1256]], "relaxed_in": "r²SCAN", "starting_structure": "a calculated one from the Alexandria database"}, "values": {"mean_charges_e": {"Sc": 1.3, "Pd": -2.44, "Zn": -1.8}, "charges_of_unlike_sites_e": {"Sc1": 1.33, "Sc2": 1.45, "Sc3": 1.06, "Sc4": 1.22, "Sc5": 1.4, "Sc6": 1.36, "Zn1": -1.54, "Zn2": -2.17, "Zn3": -1.68}, "mean_basin_volumes_Å3": {"Sc": 13.4, "Pd": 31.7, "Zn": 27.6}}, "ground_state": {"method": "r²SCAN", "program": "our DFT code", "energy_above_hull_meV_per_atom": 67, "magnetic_order": "ferromagnetic", "kind_of_order_is_decided_in_this_method": false}, "notes_on_the_results": {"notes": ["The remaining notes are on the crystal's structure and ground state.", "The magnetic order is undecided, since the lowest states are too close to rank with confidence. DFT often gives a metal weak moments that the real one lacks, so this one's may not be real."]}, "run_times": {"this_property": ["Our DFT code, r²SCAN single point with Bader charges (20 atoms, 288 k-points, spin-polarised): 3.0 min on 16 vCPUs (Intel Xeon)."]}}